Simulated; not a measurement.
{"fragment": "HCO", "formula": "CHO", "covered_by": "Cl*, 8 in the cell, or 7.2 a nm²", "face": "Mo(321)", "about": "Part of a network of reactions for the thermal atomic layer deposition of Mo on itself. The slab was cut from the crystal at rev-vdW-DF2's lattice (a = 3.149 Å), and is 8.2 Å thick, with its lowest 45% of atoms held. It has narrow (110) terraces, between close-packed steps. In rev-vdW-DF2's tests of this slab with Cl, CO and an adatom, a finer k-mesh than the energies' moved an energy of adsorption by up to 0.02 eV (0.9%), a wider cell (where the site was the same) by 0.010 eV (0.5%), and more held layers by 0.007 eV (0.4%), where the percentages are of those energies' mean size.", "method": "Plane-wave PAW DFT in our DFT code. rev-vdW-DF2 made the structures and vibrations, from starts that learned potentials proposed, and r²SCAN+rVV10, optB88-vdW and RPBE are single points on those structures. optB88-vdW is close kin to rev-vdW-DF2, so their agreement shows little. RPBE has no dispersion, so it binds large fragments too weakly, to the slab and to each other. A star marks what is adsorbed. Energies are electronic, with no zero-point energy unless they say so. PET-MAD ran with D3 dispersion. The slab is Mo66, with its lowest 30 atoms held, in a cell of 1.11 nm² by 22.5 Å, with a dipole correction. Its k-mesh is 2×2 shifted for structures and 3×3 for energies, which are extrapolated from a Gaussian smearing of 0.2 eV. Each energy had a search for lower electronic states. rev-vdW-DF2's also tested for a magnet, and the other methods have spin only where it found one. In a bond or a structure the slab's atoms are marked (s) and the layer's (l), and z is from the slab's highest atom under the layer alone. Atoms count as bonded within 1.22 times the sum of their covalent radii plus 0.1 Å, and hollows of different stacking aren't told apart. Wavenumbers are with the slab held still, so by the reduced mass the stretch of a bond to one of its atoms is too low, by up to about half where that atom is much the lighter. The layer is held still too, so the stretch of a heavy atom's bond to one of its light atoms can be several times too low. The layer's copies are spectators, and whatever the equation names is added to them. Every structure has that same count, which stay whole on the slab but are arranged anew, and its energy is taken against the layer alone, as its own search arranged it, which needn't be the lowest way. What is added can squeeze the spectators into the rest of a small cell, which can cost more than on a wide face at this coverage. Only a metal atom that is added, bare or in a complex, may bond to spectators, and not if one of its ligands is their like. Any other bond to one counts as another species, and so as another step. Whether such a layer would form, or last at a process's temperature, isn't tested here.", "the_layer_alone_in_rev-vdW-DF2": {"copies_by_their_bonds": {"Cl to 2 Mo": 5, "Cl to 3 Mo": 3}}, "known_errors": ["Against 9 binding energies of H, O and small molecules on Ru, Rh and Ir, derived from measurements, the mean absolute error was 0.33 eV (29% of the mean size) in rev-vdW-DF2, 0.49 (43%) in r²SCAN+rVV10, 0.33 (29%) in optB88-vdW and 0.29 (25%) in RPBE. In rev-vdW-DF2, all of them were too strong. RPBE's error is mostly that of NH₃ and two alkanes, which it binds too weakly or not at all. In rev-vdW-DF2, 7 differences between them of over 0.2 eV (0.61 on average) were 25% off, and 100% had the right sign. So rev-vdW-DF2 missed our pass mark (0.2 eV and 25%, with differences under 50% off and 85% right in sign). Trends between faces are barely tested. No measured case had a halogen, a precursor or a large ligand, or was on Mo or a compound.", "That check is of clean faces. Among spectators only two values were checked, water's binding among O on Ru and CO's barrier to burning among O on Rh (with 0.44 of a layer, against the measured 0.5), and the mean absolute error was 0.18 eV (20% of the mean size) in rev-vdW-DF2, 0.33 (37%) in r²SCAN+rVV10, 0.18 (21%) in optB88-vdW and 0.27 (30%) in RPBE. These are too few for a pass.", "A lower arrangement may exist. A fragment that is no step's reactant has seldom had such a start.", "Of 161 random states and tops on covered faces, a search twice as long from another seed found one lower by over 0.1 eV for 29 (18%), by 1.12 eV at most, and only a higher one for 25. It found one for 1 of the 2 that had none.", "In 14 random cases with no spin in the narrower cells, VASP's r²SCAN+rVV10 gave the saddles' heights over their two ends within 0.008 eV of this program's on average (1.0% of their mean size), and 0.04 eV at worst."], "search": "The learned potential PET-MAD relaxed 68 starts, and then 32 changes to the lowest. Some were set aside, as it bonded to a spectator (6 starts); it broke up (4 starts). Another learned potential relaxed the lowest again. DFT relaxed 5 of the proposed structures.", "reaction": "CH4(g) + H2O(g) → HCO* + 2.5 H2(g)", "its_energy_eV": {"covered": {"rev-vdW-DF2": 0.78, "r²SCAN+rVV10": 0.86, "optB88-vdW": 0.79, "RPBE": 1.71, "range": "0.93 eV, 90% of their mean size (0.08 eV without RPBE)", "signs": "agree"}, "clean": {"rev-vdW-DF2": 0.19, "r²SCAN+rVV10": 0.21, "optB88-vdW": 0.16, "RPBE": 0.89}}, "rise_from_the_clean_face_eV": {"rev-vdW-DF2": 0.6, "r²SCAN+rVV10": 0.65, "optB88-vdW": 0.64, "RPBE": 0.82, "range": "0.22 eV, 32% of their mean size (0.05 eV without RPBE)", "signs": "agree"}, "in_rev-vdW-DF2": {"bonded": "C to 3 Mo; O to 2 Mo", "bonded_on_the_clean_face": "C to 3 Mo; O to 2 Mo", "bonds_to_the_slab_Å": {"C1–Mo(s)": [2.13, 2.29, 2.39], "O3–Mo(s)": [2.09, 2.13]}, "own_bonds_Å": {"C1–H2": 1.1, "C1–O3": 1.42}, "bader_charge_e": -1.04, "bader_charges_e": {"C1": -0.1, "H2": 0.08, "O3": -1.01}, "work_function_eV": {"the_layer_alone": 5.08, "with_it": 5.17}, "wavenumbers_cm-1": "189 317 346 425 514 690 884 1178 2954", "to_the_nearest_spectators_Å": ["O3–Cl(l) 3.08", "H2–Cl(l) 3.13", "O3–Cl(l) 3.13"], "structure_Å": "C1 0.00 0.00 0.90; H2 -0.15 -0.70 1.74; O3 0.45 1.26 1.38; Mo(s) 0.92 -1.35 -0.84; Mo(s) -1.16 0.31 -0.86; Mo(s) 1.88 0.85 -0.08; Mo(s) -0.14 2.70 -0.07; Cl(l) -0.52 4.14 1.83; Cl(l) -2.36 -2.91 1.62; Cl(l) 3.52 0.75 1.73"}, "run_times": ["a search for a fragment's layers with the learned potential PET-MAD (84 atoms): 1,745 s on 16 vCPUs (AMD EPYC).", "anneals by molecular dynamics, and relaxations with a learned potential, and not DFT (74 atoms): 164 s on one shared H100.", "relaxations with a learned potential, and not DFT, 2 runs (74 to 77 atoms): 1 to 2 s each on one shared H100.", "rev-vdW-DF2 relaxation of a slab in our DFT code, 9 runs (74 to 77 atoms): 88 to 128 s each on 16 vCPUs (AMD EPYC).", "rev-vdW-DF2 single point on a slab in our DFT code, with a search for lower electronic states, 4 runs (74 to 77 atoms): 55 to 435 s each on 16 vCPUs (AMD EPYC, Intel Xeon).", "a search for a fragment's poses with the learned potential PET-MAD (69 atoms): 143 s on 16 vCPUs (Intel Xeon).", "a search for a fragment's poses among spectators with the learned potential PET-MAD (77 atoms): 186 s on 16 vCPUs (AMD EPYC).", "r²SCAN+rVV10 single point on a slab in our DFT code, with a search for lower electronic states, 2 runs (74 to 77 atoms): 205 to 218 s each on 16 vCPUs (AMD EPYC).", "optB88-vdW single point on a slab in our DFT code, with a search for lower electronic states, 2 runs (74 to 77 atoms): 68 to 107 s each on 16 vCPUs (Intel Xeon).", "RPBE single point on a slab in our DFT code, with a search for lower electronic states, 2 runs (74 to 77 atoms): 33 to 41 s each on 16 vCPUs (AMD EPYC).", "rev-vdW-DF2 force constants of an adsorbate by finite differences in our DFT code (77 atoms): 499 s on 16 vCPUs (Intel Xeon)."]}